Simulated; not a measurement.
{"material": "amorphous SiO₂/largely crystalline HfO₂ with an oxide layer of 50% Ge and 50% Ra", "family": "dipole layers between amorphous silica and largely crystalline hafnia", "design": {"dopant": "Ra", "codopant": "Ge", "share": 50}, "added_cations_1e14_per_cm2": {"Ge": 3.63, "Ra": 3.63}, "method": "Learned potentials made this structure. NEP89 quenched the two films, and PET-MAD relaxed them, and then, with every mass set to 25 u, melted the middle of the stack at 5000 K, held it at 3200 K for 4.5 ps, cooled it to 1400 K in 9 ps and then to 100 K, and relaxed it. r²SCAN at 500 eV (PAW, Γ point, dipole correction) then relaxed it for up to 12 steps, towards 0.12 eV/Å. Atoms tagged 0 stayed where the potentials put them, and those tagged 2 moved as one body. The undoped stacks' and crystalline oxides' values were calculated beforehand in the DFT code, with the same PAW files. A threshold shift is the vacuum step of a blank, which is the same stack with a layer of HfO₂, less this stack's.", "check_against_measurements": "This method missed its check: for six elements, differences between mean shifts were 0.32 V off, where 0.25 was allowed and predicting no change gives 0.44. That supports a large change's direction, and not its size. The other quantities are unchecked. No measured shift was compared for Ge. No measured shift was compared for Ra.", "limits": "There is no silicon channel, gate metal or fixed charge, and the layer was put at the interface by hand. The potentials have no explicit long-range electrostatics. PET-MAD's energies favour large dipoles more than r²SCAN's do, so it probably exaggerates differences between layers. The slab's free faces can set its gap. The melt's height is fixed by an assumed volume for each oxide, which the added thickness mostly repeats.", "note": "This is one small glass. Its step scatters from glass to glass by 0.6 to 1.2 V, depending on the layer, so only the mean of many is a prediction. A state's shares are as the DFT code divides it among the atoms, and another division would give other shares.", "zero_of_the_shifts": "The blank only adds HfO₂ to HfO₂, which should shift nothing, yet its vacuum step lies 0.26 ± 0.05 V from that of the stack with no layer, for an unknown cause. So the zero of these shifts is unsure by about that much, and those from the blank were mostly more negative than the measured ones.", "threshold_shift_of_all_cells_V": {"mean": -0.895, "standard_error": 0.082, "cells": 118, "mean_from_the_stack_with_no_layer": -0.644}, "r2SCAN": {"vacuum_step_hafnia_less_silica_eV": -0.083, "slab_gap_eV": 3.173, "highest_filled_state_shares": {"O": 0.96, "Si": 0.0, "Hf": 0.03, "Ge": 0.0, "Ra": 0.01}, "lowest_empty_state_shares": {"O": 0.6, "Si": 0.04, "Hf": 0.05, "Ge": 0.28, "Ra": 0.03}, "threshold_shift_V": -1.525, "largest_force_left_eV_per_angstrom": 0.119, "dopants": {"Ge": {"effective_coordination_number": 3.97, "oxygen_bond_angstrom": 1.749, "share_of_its_oxygens_on_Si": 0.57, "share_of_its_oxygens_on_Hf": 0.29}, "Ra": {"effective_coordination_number": 6.82, "oxygen_bond_angstrom": 2.849, "share_of_its_oxygens_on_Si": 0.12, "share_of_its_oxygens_on_Hf": 0.88}}, "Si_O_Si_bridges": 43, "oxygens_on_one_Si": 10, "O_O_bonds": 0}, "structure_from_the_learned_potentials": {"cell_angstrom": [10.5, 10.5, 29.0], "elements": "O O O Si O Si O Si O O O Si Si O Si O Si O O Si O O O Si Si O O O Si Si O Si O Si O Si O Si O Si O O Si O Si O O O O Si O O O O O O O O O O Si O Si O Si O O O O O Si O Hf Hf O Hf O O O O O O Hf O Hf Hf O Hf O Hf O O O O O Hf Hf Hf O O Hf O Hf O O O O Hf Hf O O O Hf O O O Hf O O Hf O O O Hf O O O O O O Hf O Hf O O O Hf O O Hf O O Hf O O O Ge Ge O O O O O Ra Ra O O Ra Ge O O Ge O Ra", "tags": "11101001101000111110100100000011100101010110010010110101001111001000111022211212212212111122111211121212112121212212112221222121211121221212122111111111111111111111", "positions_angstrom": [[2.816, 5.668, 9.735], [2.038, 3.714, 12.43], [3.348, 1.454, 11.664], [3.048, 6.274, 8.257], [5.498, 5.789, 9.723], [3.704, 4.766, 5.791], [3.866, 1.414, 7.302], [3.599, 0.103, 10.772], [2.596, 10.084, 14.044], [5.513, 8.206, 5.177], [8.547, 6.728, 13.918], [8.765, 9.824, 6.109], [5.03, 0.634, 8.118], [2.208, 0.648, 5.353], [4.093, 9.593, 13.551], [4.733, 0.328, 9.658], [5.639, 7.167, 8.824], [6.981, 10.295, 11.302], [8.44, 1.359, 9.619], [8.962, 6.721, 6.3], [3.94, 6.382, 11.847], [8.94, 5.704, 7.58], [10.147, 10.12, 5.265], [4.18, 5.403, 10.585], [7.987, 1.631, 8.096], [7.657, 6.452, 5.33], [0.04, 3.918, 8.737], [5.44, 9.821, 7.227], [5.764, 9.775, 5.62], [8.961, 4.293, 8.377], [4.091, 9.556, 11.906], [7.132, 8.67, 11.189], [0.524, 1.303, 8.907], [3.611, 1.467, 5.701], [2.461, 5.691, 5.188], [6.962, 7.139, 13.881], [8.666, 0.412, 7.299], [8.14, 0.912, 11.132], [1.766, 6.825, 7.435], [1.017, 10.264, 8.924], [6.324, 6.992, 7.374], [8.267, 4.254, 9.878], [2.974, 2.977, 11.322], [6.371, 1.542, 8.169], [6.106, 6.777, 5.768], [9.463, 0.206, 11.765], [8.414, 3.063, 7.447], [5.112, 5.533, 5.365], [2.334, 10.164, 9.876], [1.471, 6.856, 5.826], [6.393, 8.189, 9.835], [10.499, 9.301, 9.739], [4.819, 0.511, 5.025], [4.307, 3.876, 11.111], [8.879, 8.308, 6.705], [5.89, 5.868, 13.859], [3.632, 4.993, 7.412], [3.628, 3.132, 5.379], [8.701, 8.266, 11.191], [10.25, 2.84, 11.016], [10.002, 9.239, 11.274], [6.581, 8.043, 12.591], [1.202, 9.896, 5.771], [1.726, 8.403, 5.292], [8.797, 3.531, 11.258], [1.096, 9.805, 7.376], [4.09, 7.516, 8.455], [7.354, 10.024, 5.293], [7.829, 2.334, 11.86], [2.168, 2.972, 9.94], [0.615, 2.732, 9.637], [10.402, 6.494, 5.559], [4.038, 9.418, 23.541], [9.295, 9.413, 23.553], [5.185, 0.665, 23.975], [3.987, 2.519, 20.066], [1.368, 4.261, 20.223], [0.258, 2.413, 22.157], [2.759, 2.476, 18.546], [5.51, 5.917, 22.156], [5.181, 4.168, 23.97], [4.192, 7.22, 19.82], [4.034, 5.914, 23.541], [8.041, 2.413, 21.97], [7.41, 2.482, 19.535], [1.376, 0.665, 22.439], [5.515, 2.513, 18.821], [0.801, 9.593, 19.021], [9.426, 9.32, 19.506], [2.551, 5.987, 19.746], [0.261, 9.414, 22.158], [8.036, 5.916, 21.97], [1.137, 0.78, 20.276], [6.75, 4.259, 20.401], [3.188, 5.287, 14.5], [1.371, 7.664, 22.435], [0.821, 6.711, 16.499], [8.955, 3.55, 17.035], [6.81, 7.47, 20.371], [2.745, 0.67, 23.914], [7.517, 6.442, 16.811], [10.438, 7.659, 23.968], [5.762, 5.849, 19.502], [5.18, 7.665, 23.972], [8.929, 4.603, 12.433], [7.133, 0.666, 20.301], [7.999, 0.665, 23.932], [4.134, 9.37, 20.083], [4.035, 2.414, 23.543], [4.068, 7.985, 14.042], [2.784, 5.911, 21.952], [5.646, 9.455, 18.761], [1.372, 4.163, 22.436], [2.79, 9.426, 21.953], [5.207, 10.327, 14.406], [5.516, 9.418, 22.162], [0.804, 2.471, 19.161], [4.329, 0.704, 20.618], [2.741, 4.166, 23.909], [9.293, 2.41, 23.553], [0.256, 5.912, 22.153], [7.799, 7.911, 17.974], [7.995, 7.665, 23.927], [6.626, 4.165, 22.452], [10.438, 4.162, 23.971], [7.536, 4.816, 18.052], [2.788, 2.412, 21.952], [9.358, 3.163, 19.218], [2.742, 7.667, 23.904], [1.34, 7.586, 20.252], [7.497, 9.252, 19.655], [0.541, 8.309, 17.453], [9.29, 5.911, 23.552], [2.825, 9.505, 18.683], [7.995, 4.164, 23.926], [8.045, 9.422, 21.971], [0.67, 1.564, 15.935], [10.442, 0.662, 23.973], [5.52, 6.153, 17.484], [6.63, 0.666, 22.456], [7.746, 2.025, 17.515], [5.515, 2.415, 22.163], [6.625, 7.666, 22.453], [4.146, 4.652, 19.75], [0.07, 10.343, 14.878], [2.232, 6.008, 17.719], [4.225, 6.345, 13.522], [1.869, 4.137, 14.086], [9.447, 2.247, 15.418], [0.363, 4.994, 14.517], [0.472, 3.246, 17.224], [0.54, 0.719, 17.739], [6.776, 7.816, 15.336], [4.245, 8.385, 16.776], [9.441, 6.138, 19.782], [9.574, 5.859, 16.886], [8.017, 4.519, 15.332], [4.497, 3.547, 16.685], [9.106, 5.056, 14.08], [0.6, 8.79, 12.37], [1.313, 7.671, 14.815], [1.066, 9.194, 14.03], [2.148, 2.732, 15.057], [7.715, 0.141, 15.48]]}, "structure_after_r2SCAN": {"cell_angstrom": [10.5, 10.5, 29.0], "elements": "O O O Si O Si O Si O O O Si Si O Si O Si O O Si O O O Si Si O O O Si Si O Si O Si O Si O Si O Si O O Si O Si O O O O Si O O O O O O O O O O Si O Si O Si O O O O O Si O Hf Hf O Hf O O O O O O Hf O Hf Hf O Hf O Hf O O O O O Hf Hf Hf O O Hf O Hf O O O O Hf Hf O O O Hf O O O Hf O O Hf O O O Hf O O O O O O Hf O Hf O O O Hf O O Hf O O Hf O O O Ge Ge O O O O O Ra Ra O O Ra Ge O O Ge O Ra", "tags": "11101001101000111110100100000011100101010110010010110101001111001000111022211212212212111122111211121212112121212212112221222121211121221212122111111111111111111111", "positions_angstrom": [[2.809, 5.674, 9.727], [2.011, 3.728, 12.446], [3.353, 1.483, 11.656], [3.048, 6.274, 8.257], [5.487, 5.812, 9.739], [3.704, 4.766, 5.791], [3.866, 1.414, 7.302], [3.589, 0.124, 10.784], [2.59, 10.166, 14.033], [5.513, 8.206, 5.177], [8.53, 6.823, 13.649], [8.765, 9.824, 6.109], [5.03, 0.634, 8.118], [2.208, 0.648, 5.353], [4.075, 9.634, 13.565], [4.71, 0.329, 9.645], [5.636, 7.171, 8.826], [6.931, 10.333, 11.219], [8.458, 1.375, 9.6], [8.962, 6.721, 6.3], [3.893, 6.433, 11.84], [8.94, 5.704, 7.58], [10.147, 10.12, 5.265], [4.161, 5.438, 10.609], [7.987, 1.631, 8.096], [7.657, 6.452, 5.33], [0.04, 3.918, 8.737], [5.44, 9.821, 7.227], [5.764, 9.775, 5.62], [8.961, 4.293, 8.377], [4.072, 9.578, 11.912], [7.104, 8.713, 11.138], [0.538, 1.328, 8.884], [3.611, 1.467, 5.701], [2.461, 5.691, 5.188], [6.945, 7.19, 13.774], [8.666, 0.412, 7.299], [8.09, 0.948, 11.107], [1.766, 6.825, 7.435], [1.014, 10.287, 8.929], [6.324, 6.992, 7.374], [8.274, 4.288, 9.873], [2.959, 3.007, 11.348], [6.371, 1.542, 8.169], [6.106, 6.777, 5.768], [9.405, 0.263, 11.761], [8.414, 3.063, 7.447], [5.112, 5.533, 5.365], [2.327, 10.186, 9.877], [1.471, 6.856, 5.826], [6.408, 8.23, 9.76], [10.479, 9.356, 9.746], [4.819, 0.511, 5.025], [4.287, 3.913, 11.133], [8.879, 8.308, 6.705], [5.859, 5.933, 13.81], [3.632, 4.993, 7.412], [3.628, 3.132, 5.379], [8.675, 8.329, 11.162], [10.225, 2.846, 11.012], [9.969, 9.304, 11.286], [6.488, 8.065, 12.484], [1.202, 9.896, 5.771], [1.726, 8.403, 5.292], [8.775, 3.549, 11.262], [1.096, 9.805, 7.376], [4.09, 7.516, 8.455], [7.354, 10.024, 5.293], [7.75, 2.373, 11.788], [2.157, 2.988, 9.961], [0.608, 2.742, 9.652], [10.402, 6.494, 5.559], [4.016, 9.626, 23.594], [9.273, 9.621, 23.606], [5.163, 0.873, 24.028], [3.938, 2.696, 20.108], [1.346, 4.47, 20.275], [0.236, 2.621, 22.209], [2.666, 2.625, 18.632], [5.488, 6.125, 22.208], [5.159, 4.375, 24.023], [4.193, 7.422, 19.92], [4.012, 6.122, 23.593], [8.019, 2.621, 22.023], [7.342, 2.689, 19.567], [1.354, 0.873, 22.491], [5.454, 2.696, 18.869], [0.735, 9.802, 19.099], [9.45, 9.185, 19.643], [2.558, 6.208, 19.802], [0.239, 9.622, 22.21], [8.014, 6.124, 22.022], [1.023, 0.99, 20.343], [6.702, 4.454, 20.45], [3.146, 5.354, 14.472], [1.349, 7.871, 22.487], [0.818, 6.948, 16.57], [8.876, 3.815, 17.092], [6.85, 7.665, 20.36], [2.723, 0.877, 23.966], [7.48, 6.813, 16.847], [10.416, 7.867, 24.021], [5.778, 6.058, 19.525], [5.158, 7.873, 24.024], [8.918, 4.553, 12.48], [7.203, 0.853, 20.308], [7.977, 0.873, 23.984], [4.093, 9.568, 20.167], [4.013, 2.622, 23.595], [4.01, 8.037, 14.079], [2.762, 6.119, 22.004], [5.586, 9.661, 18.87], [1.35, 4.371, 22.488], [2.768, 9.634, 22.006], [5.197, 10.354, 14.411], [5.494, 9.626, 22.214], [0.714, 2.689, 19.233], [4.332, 0.913, 20.717], [2.719, 4.374, 23.962], [9.271, 2.618, 23.605], [0.234, 6.12, 22.205], [7.743, 8.511, 17.733], [7.973, 7.873, 23.979], [6.604, 4.373, 22.505], [10.416, 4.37, 24.023], [7.484, 5.184, 18.127], [2.766, 2.62, 22.005], [9.281, 3.425, 19.262], [2.72, 7.875, 23.956], [1.36, 7.787, 20.313], [7.499, 9.443, 19.634], [0.671, 8.589, 17.454], [9.268, 6.119, 23.604], [2.757, 9.759, 18.81], [7.973, 4.372, 23.979], [8.023, 9.63, 22.023], [0.531, 1.763, 16.014], [10.42, 0.87, 24.026], [5.532, 6.55, 17.535], [6.608, 0.874, 22.508], [7.677, 2.315, 17.559], [5.493, 2.623, 22.215], [6.603, 7.874, 22.506], [4.135, 4.854, 19.694], [0.058, 10.538, 14.895], [2.254, 6.199, 17.755], [4.193, 6.421, 13.522], [1.807, 4.225, 14.085], [9.345, 2.473, 15.486], [0.329, 5.126, 14.486], [0.393, 3.468, 17.284], [0.34, 0.926, 17.838], [6.829, 7.916, 15.204], [4.143, 8.725, 16.82], [9.45, 6.302, 19.852], [9.538, 6.211, 16.942], [8.014, 4.842, 15.395], [4.231, 3.999, 16.886], [9.085, 5.204, 14.068], [0.567, 8.913, 12.393], [1.206, 7.817, 14.822], [1.026, 9.357, 14.055], [2.045, 2.867, 15.122], [7.627, 0.228, 15.691]]}, "run_times": ["melt and quench of 2 cells with the learned potential PET-MAD, 64 runs (164 atoms): 2,034 to 4,594 s each on 4 vCPUs (AMD EPYC, Intel Xeon).", "r²SCAN relaxation, 128 runs (164 atoms): 271 to 3,019 s each on 16 vCPUs (AMD EPYC, Intel Xeon).", "HSE06 single point, 4 runs (164 atoms): 438 to 837 s each on 16 vCPUs (AMD EPYC, Intel Xeon)."]}